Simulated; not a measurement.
{"formula": "LaAuSb2", "space_group": "P4/nmm", "property": "relaxed structure and ground state", "method": {"name": "optB88-vdW", "program": "VASP 6.6.1", "in_general": "The crystal is relaxed with density functional theory in VASP, a plane-wave PAW code, using optB88-vdW, a nonlocal van der Waals functional, with spin. DFT starts from a learned potential's guess (PET-MAD or PET-OMat) where that lies near the starting structure, and from the starting structure too where the guess goes far. A few collinear magnetic orders are tried wherever a moment survives, and the relaxation keeps the starting symmetry unless such an order lowers it. All this is at 0 K, for perfectly ordered crystals, without zero-point energy, spin–orbit coupling or a Hubbard U. VASP gives the energies, forces and stresses, and our own optimiser moves the atoms and the cell, with the stress corrected for the finite cutoff."}, "values": {"volume_Å3_per_atom": 26.59, "density_g_per_cm3": 9.04, "formation_energy_eV_per_atom": -0.781, "band_gap_eV": 0.0, "magnetic_order": "none"}, "structure": {"origin_choice": 2, "cell": {"a": 4.497, "c": 10.52}, "sites": [["La", "2c", 0.25, 0.25, 0.2511], ["Au", "2a", 0.75, 0.25, 0], ["Sb", "2b", 0.75, 0.25, 0.5], ["Sb", "2c", 0.25, 0.25, 0.8254]], "relaxed_in": "optB88-vdW", "starting_structure": "a measured one from the Crystallography Open Database", "before_relaxation": {"space_group": "P4/nmm", "origin_choice": 2, "cell": {"a": 4.436, "c": 10.432}, "sites": [["La", "2c", 0.25, 0.25, 0.2468], ["Au", "2a", 0.75, 0.25, 0], ["Sb", "2b", 0.75, 0.25, 0.5], ["Sb", "2c", 0.25, 0.25, 0.8306]]}}, "measured": ["Measured at an unlisted temperature: a = 4.436 Å and c = 10.432 Å (Journal of Alloys and Compounds 245, 5, 1996; COD 1510213). The relaxed volume is 3.6% larger. In the measured cell, the relaxed fractional coordinates put every atom within 0.06 Å of its measured place."], "notes_on_the_results": {"notes": ["Relaxed LaAuSb₂: space group P4/nmm, 8 atoms in the primitive cell, 26.59 Å³ per atom, 9.04 g/cm³", "Neighbours: La has 8 Sb (4 at 3.28 and 4 at 3.45 Å) and 4 Au at 3.47 Å [distorted cuboctahedron]. Au has 4 Sb at 2.90 Å, 4 Au at 3.18 Å and 4 La at 3.47 Å. Sb1 has 4 Sb at 3.18 Å and 4 La at 3.45 Å. Sb2 has 4 Au at 2.90 Å and 4 La at 3.28 Å.", "Formation energy: −0.781 eV per atom, from double hcp La (space group P6_3/mmc), fcc Au (space group Fm-3m) and rhombohedral Sb (space group R-3m).", "Magnetism: no moments. No lower state came from starting with parallel spins.", "Band gap (optB88-vdW): none, so it is a metal. The density of states at the Fermi level, averaged over about 0.1 eV, is 0.33 per eV per atom."]}, "run_times": {"this_calculation": ["VASP, optB88-vdW single point, 4 runs (8 atoms): from 69 s (100 k-points, light settings) to 3.0 min (100 k-points, spin-polarised, light settings) on 16 vCPUs, summing to 8.2 min.", "The learned potential PET-OMat, finite-difference Hessian to precondition DFT's relaxation, 2 runs (8 atoms): 10 to 12 s each on 4 vCPUs (AMD EPYC).", "VASP, optB88-vdW relaxation, 2 runs (8 atoms, 4 steps): 5.5 min (100 k-points) and 11 min (216 k-points) on 16 vCPUs.", "VASP, optB88-vdW single point with band energies (8 atoms, 216 k-points, bands at 78 k-points): 6.1 min on 16 vCPUs (Intel Xeon).", "Together these used 8.2 vCPU-hours."]}}